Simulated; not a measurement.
{"material": "amorphous Zr₀.₇Mg₀.₃O₁.₇ on InGaAs₂", "family": "amorphous insulators on silicon, germanium and other cubic channels", "design": {"channel": "InGaAs2", "host": "Zr", "guest": "Mg", "share": 0.3, "nitrogen": 0}, "what": "one periodic stack of amorphous Zr₀.₇Mg₀.₃O₁.₇ and InGaAs₂(001), with two interfaces", "formula": "Ga24In24Mg16Zr37As40O102", "method": "A stack is periodic, with two abrupt interfaces on InGaAs₂(001), and has no native oxide, interlayer, hydrogen or fixed charge. Both of the channel's faces end in Ga and In. The insulator has just enough extra anions to take the electrons of the faces' cut bonds. The channel is an unstrained, ordered cell of eight atoms, and not a random alloy. The insulator was melted and quenched between the faces by the learned potential PET-MAD, with every mass set to 25 u, under restraints that keep the channel whole, its back bonds free of anions, the anions apart and the film unpolarised. Then r²SCAN relaxed it for up to about eight steps at one k-point, with the channel's inner planes held, and lined up the two sides by the potentials at their atoms. The insulator's edges are medians over 6 cells of the glass alone, which PET-MAD quenched and r²SCAN relaxed. They are from PBE0 with 1/ε∞ of exact exchange, in one snapshot of PET-MAD's zero-point and 300 K vibrations. The channel's edges are HSE06's at r²SCAN's lattice, with the valence edge raised as spin–orbit coupling raises r²SCAN's. The code is our DFT code, but for the channel's lattice and spin–orbit shift and the glass's ε∞, which are VASP's.", "check_against_measurements": {"summary": "This method failed its check, against internal photoemission from one group on 12 channels and photoemission from seven groups on silicon. Between channels, a change in the insulator's conduction edge over the channel's valence edge was 0.68 eV off (root mean square), where 0.5 was allowed and predicting no change gives 0.70. A change of insulator was 0.69 eV off for electrons, against 0.64, and 0.87 for holes, against 0.92. Without silica, both were about twice as far off as predicting no change. Against internal photoemission, the conduction edges of insulators other than silica lay 0.5 eV too low on silicon, on average, and 0.5 eV too high on germanium. Barriers for holes were 0.7 eV too high on average, and Al₂O₃'s and HfO₂'s on silicon 0.9 to 2.3 eV too high. Nine of the alloy channels weren't compared, SiGe among them. The channel's gap, which the barrier for electrons subtracts, is unchecked, as are the density, the permittivity and the bonds.", "properties": {}}, "caveats": ["The potential feels no long-range field, and it sets where the ions near the interface end up, and so the interface's dipole. Melting eight pairs again in r²SCAN moved their mean barriers by up to 0.7 eV, and the standard errors leave that out.", "A stack has a gap if r²SCAN gives it over 0.3 eV at its one k-point. The others are averaged in, and the mean is unsound if they are the majority.", "By our own rule, a cell is partly crystallised if its cations' strongest Bragg peak is over half a perfect crystal's. Glassy ones have 0.15 to 0.4 of it, and some lie between.", "The hybrid's gaps of these glasses can miss those of real films by about 2 eV either way. Silica's is 9.9 eV against a measured 8.9 (Afanas'ev and Stesmans, 2000)."], "this_stack": {"electron_barrier_ev": 2.563, "hole_barrier_ev": 2.637, "r2scan_gap_at_one_k_point_ev": 1.393}, "mean_of_all_stacks": {"electron_barrier_ev": 2.48, "hole_barrier_ev": 2.719, "percent_with_a_gap": 100.0}, "partly_crystallised": false, "strongest_bragg_peak_of_the_cations": 0.253, "mean_atom_of_the_channel_faces": {"bonds_to_insulator_anions": 2.188, "bonds_to_insulator_cations": 0.188, "bonds_along_the_face": 0.0, "share_with_under_four_bonds": 0.0}, "largest_force_left_ev_angstrom": 0.091, "quench_ps": 13.8, "structure_from_learned_potential": {"lattice_angstrom": [[11.782, 0.0, 0.0], [0.0, 11.782, 0.0], [0.0, 0.0, 31.099]], "sites_fractional": [["Ga", 0.9976, 0.0033, 0.4755], ["In", 0.3048, 0.2817, 0.4858], ["Ga", 0.9957, 0.5037, 0.4634], ["In", 0.278, 0.7654, 0.4738], ["Ga", 0.4739, 0.9901, 0.4708], ["In", 0.8411, 0.2546, 0.4845], ["Ga", 0.5431, 0.4906, 0.4684], ["In", 0.7469, 0.7374, 0.489], ["As", 0.1284, 0.3667, 0.4307], ["As", 0.3837, 0.1363, 0.4268], ["As", 0.1188, 0.8716, 0.4283], ["As", 0.4004, 0.6211, 0.4292], ["As", 0.6435, 0.3514, 0.4267], ["As", 0.8935, 0.1237, 0.4212], ["As", 0.6171, 0.8675, 0.4326], ["As", 0.8744, 0.6367, 0.4247], ["Ga", 0.0104, 0.2534, 0.3779], ["In", 0.2492, 0.0033, 0.3796], ["Ga", 0.9997, 0.7511, 0.3783], ["In", 0.2541, 0.5017, 0.3814], ["Ga", 0.5084, 0.2561, 0.3789], ["In", 0.7432, 0.9945, 0.3803], ["Ga", 0.503, 0.751, 0.3802], ["In", 0.747, 0.4986, 0.3788], ["As", 0.1151, 0.125, 0.3315], ["As", 0.385, 0.375, 0.3315], ["As", 0.1151, 0.625, 0.3315], ["As", 0.385, 0.875, 0.3315], ["As", 0.6151, 0.125, 0.3315], ["As", 0.885, 0.375, 0.3315], ["As", 0.6151, 0.625, 0.3315], ["As", 0.885, 0.875, 0.3315], ["Ga", 0.0, 0.0, 0.2841], ["In", 0.25, 0.25, 0.2841], ["Ga", 0.0, 0.5, 0.2841], ["In", 0.25, 0.75, 0.2841], ["Ga", 0.5, 0.0, 0.2841], ["In", 0.75, 0.25, 0.2841], ["Ga", 0.5, 0.5, 0.2841], ["In", 0.75, 0.75, 0.2841], ["As", 0.1151, 0.375, 0.2368], ["As", 0.385, 0.125, 0.2368], ["As", 0.1151, 0.875, 0.2368], ["As", 0.385, 0.625, 0.2368], ["As", 0.6151, 0.375, 0.2368], ["As", 0.885, 0.125, 0.2368], ["As", 0.6151, 0.875, 0.2368], ["As", 0.885, 0.625, 0.2368], ["Ga", 0.0, 0.25, 0.1894], ["In", 0.25, 0.0, 0.1894], ["Ga", 0.0, 0.75, 0.1894], ["In", 0.25, 0.5, 0.1894], ["Ga", 0.5, 0.25, 0.1894], ["In", 0.75, 0.0, 0.1894], ["Ga", 0.5, 0.75, 0.1894], ["In", 0.75, 0.5, 0.1894], ["As", 0.1151, 0.125, 0.1421], ["As", 0.385, 0.375, 0.1421], ["As", 0.1151, 0.625, 0.1421], ["As", 0.385, 0.875, 0.1421], ["As", 0.6151, 0.125, 0.1421], ["As", 0.885, 0.375, 0.1421], ["As", 0.6151, 0.625, 0.1421], ["As", 0.885, 0.875, 0.1421], ["Ga", 0.9975, 0.0029, 0.0992], ["In", 0.25, 0.2554, 0.0922], ["Ga", 0.0013, 0.4988, 0.0959], ["In", 0.2507, 0.7527, 0.0945], ["Ga", 0.4986, 0.0055, 0.0917], ["In", 0.7411, 0.2527, 0.0937], ["Ga", 0.5002, 0.5038, 0.0927], ["In", 0.7484, 0.7472, 0.0933], ["As", 0.117, 0.3894, 0.0452], ["As", 0.3858, 0.1368, 0.0404], ["As", 0.1104, 0.8844, 0.052], ["As", 0.3918, 0.6402, 0.0449], ["As", 0.6102, 0.3785, 0.0414], ["As", 0.8869, 0.1242, 0.0528], ["As", 0.6232, 0.8818, 0.0441], ["As", 0.883, 0.6118, 0.0471], ["Ga", 0.9957, 0.2527, 0.0058], ["In", 0.2099, 0.0377, 0.0056], ["Ga", 0.9976, 0.7523, 0.0087], ["In", 0.2505, 0.5261, 0.9982], ["Ga", 0.4671, 0.2936, 0.9901], ["In", 0.7957, 0.9738, 0.0034], ["Ga", 0.498, 0.7753, 0.9959], ["In", 0.7911, 0.4505, 0.9982], ["Zr", 0.1171, 0.7213, 0.6675], ["O", 0.2173, 0.0471, 0.8577], ["O", 0.4365, 0.4191, 0.7876], ["O", 0.0165, 0.0764, 0.8047], ["O", 0.0835, 0.149, 0.9754], ["O", 0.2893, 0.5741, 0.9304], ["Zr", 0.0618, 0.93, 0.8385], ["O", 0.9283, 0.4631, 0.7518], ["O", 0.0748, 0.7106, 0.5992], ["Mg", 0.9944, 0.9796, 0.7504], ["O", 0.7287, 0.0844, 0.5785], ["O", 0.503, 0.2906, 0.93], ["O", 0.2825, 0.796, 0.6223], ["O", 0.6663, 0.4741, 0.8412], ["O", 0.9917, 0.0301, 0.8928], ["O", 0.7229, 0.7897, 0.631], ["Zr", 0.9356, 0.6689, 0.8526], ["Zr", 0.7563, 0.136, 0.6909], ["O", 0.2289, 0.0181, 0.9401], ["O", 0.0898, 0.3149, 0.8194], ["Zr", 0.9351, 0.3868, 0.6416], ["Zr", 0.4957, 0.8232, 0.8134], ["O", 0.6596, 0.9368, 0.792], ["Zr", 0.3615, 0.9349, 0.9121], ["O", 0.8881, 0.8315, 0.9781], ["O", 0.3141, 0.2098, 0.7747], ["O", 0.7716, 0.0843, 0.8522], ["O", 0.7363, 0.7004, 0.7127], ["Zr", 0.2165, 0.4261, 0.6363], ["Zr", 0.2652, 0.3739, 0.8], ["Zr", 0.3706, 0.1191, 0.8284], ["O", 0.9168, 0.8662, 0.6026], ["O", 0.887, 0.8577, 0.7314], ["Mg", 0.0373, 0.732, 0.5149], ["Zr", 0.888, 0.6158, 0.721], ["O", 0.9157, 0.4149, 0.507], ["Zr", 0.1487, 0.6894, 0.9165], ["Mg", 0.7152, 0.6799, 0.9331], ["O", 0.1313, 0.8886, 0.78], ["O", 0.8763, 0.6838, 0.533], ["O", 0.4639, 0.6424, 0.8362], ["O", 0.6811, 0.9694, 0.6795], ["O", 0.8469, 0.6459, 0.7907], ["O", 0.2044, 0.1189, 0.6488], ["O", 0.4656, 0.6189, 0.7308], ["O", 0.8818, 0.039, 0.66], ["Mg", 0.3825, 0.8183, 0.5602], ["O", 0.5565, 0.1813, 0.8211], ["O", 0.4912, 0.8347, 0.8767], ["O", 0.2029, 0.7756, 0.5367], ["Zr", 0.5619, 0.881, 0.6425], ["O", 0.3127, 0.3122, 0.6766], ["O", 0.6571, 0.5654, 0.5036], ["O", 0.2663, 0.9862, 0.5829], ["Zr", 0.0634, 0.4013, 0.8745], ["O", 0.2914, 0.0286, 0.716], ["O", 0.8627, 0.2787, 0.6872], ["O", 0.6033, 0.4274, 0.5751], ["Zr", 0.4092, 0.0937, 0.5716], ["O", 0.4433, 0.029, 0.6339], ["Zr", 0.2309, 0.1893, 0.7113], ["Zr", 0.8424, 0.1538, 0.9018], ["O", 0.9347, 0.5159, 0.5902], ["O", 0.8212, 0.7373, 0.8931], ["O", 0.067, 0.4763, 0.6706], ["Zr", 0.6635, 0.6064, 0.6586], ["Mg", 0.0554, 0.4748, 0.5493], ["O", 0.7243, 0.5159, 0.9399], ["O", 0.4232, 0.4146, 0.503], ["Mg", 0.2362, 0.651, 0.5815], ["O", 0.8815, 0.3161, 0.9744], ["Zr", 0.6629, 0.2472, 0.5868], ["Zr", 0.7671, 0.4704, 0.5517], ["O", 0.8397, 0.0862, 0.7493], ["O", 0.042, 0.5683, 0.9004], ["O", 0.0806, 0.313, 0.613], ["Zr", 0.2972, 0.9589, 0.656], ["Zr", 0.5393, 0.5578, 0.7839], ["Mg", 0.4808, 0.3342, 0.6501], ["O", 0.04, 0.0493, 0.591], ["O", 0.5223, 0.7012, 0.6436], ["O", 0.5253, 0.893, 0.5794], ["O", 0.9148, 0.4866, 0.8482], ["O", 0.5184, 0.0724, 0.521], ["Zr", 0.3844, 0.6919, 0.6829], ["Zr", 0.4465, 0.4896, 0.5628], ["Zr", 0.4318, 0.6669, 0.8982], ["Zr", 0.8832, 0.6887, 0.5975], ["O", 0.6505, 0.2407, 0.6547], ["O", 0.3535, 0.2819, 0.8547], ["Mg", 0.1558, 0.1703, 0.5887], ["Zr", 0.1191, 0.8874, 0.5835], ["O", 0.9818, 0.2528, 0.8942], ["Zr", 0.7743, 0.809, 0.7787], ["Mg", 0.635, 0.9715, 0.5444], ["O", 0.0131, 0.9022, 0.5245], ["Mg", 0.0449, 0.0614, 0.6576], ["O", 0.9373, 0.113, 0.5155], ["O", 0.7186, 0.3031, 0.5266], ["O", 0.7721, 0.9015, 0.5247], ["O", 0.6242, 0.7201, 0.7907], ["O", 0.4136, 0.9748, 0.7984], ["Zr", 0.6344, 0.4201, 0.9001], ["Zr", 0.8104, 0.4398, 0.8], ["Zr", 0.1896, 0.6965, 0.7761], ["O", 0.3407, 0.7715, 0.7888], ["Zr", 0.1236, 0.1383, 0.9093], ["O", 0.9073, 0.8507, 0.8216], ["Zr", 0.9952, 0.2202, 0.7721], ["O", 0.4449, 0.0678, 0.8874], ["O", 0.2815, 0.2006, 0.5461], ["O", 0.0859, 0.581, 0.5012], ["O", 0.4902, 0.2304, 0.5938], ["Mg", 0.0918, 0.4735, 0.7332], ["O", 0.4104, 0.8809, 0.9682], ["O", 0.554, 0.6986, 0.9468], ["O", 0.5864, 0.4635, 0.671], ["O", 0.2884, 0.7787, 0.895], ["O", 0.8058, 0.3447, 0.6], ["O", 0.3864, 0.8869, 0.5002], ["O", 0.1803, 0.3055, 0.9144], ["O", 0.1351, 0.3144, 0.7425], ["O", 0.1198, 0.6867, 0.9794], ["Zr", 0.8795, 0.0023, 0.5624], ["Mg", 0.2941, 0.9122, 0.758], ["Zr", 0.8336, 0.8752, 0.6681], ["O", 0.2281, 0.4592, 0.8577], ["O", 0.3881, 0.4438, 0.6184], ["O", 0.2046, 0.4869, 0.5758], ["O", 0.6525, 0.2066, 0.7404], ["O", 0.8404, 0.2741, 0.7989], ["O", 0.4343, 0.8604, 0.687], ["Mg", 0.8968, 0.8855, 0.9169], ["O", 0.9341, 0.713, 0.6648], ["O", 0.7342, 0.5935, 0.5984], ["O", 0.7971, 0.0247, 0.9402], ["Mg", 0.7095, 0.3751, 0.699], ["O", 0.0613, 0.6544, 0.7288], ["O", 0.2412, 0.7733, 0.7123], ["Mg", 0.568, 0.1752, 0.8868], ["O", 0.3427, 0.381, 0.9754], ["O", 0.0968, 0.695, 0.8288], ["Zr", 0.7101, 0.1043, 0.7938], ["O", 0.6651, 0.4445, 0.7588], ["O", 0.0621, 0.1162, 0.7201], ["O", 0.0397, 0.8115, 0.8936], ["O", 0.2472, 0.5983, 0.6567], ["Mg", 0.551, 0.3018, 0.7763], ["O", 0.8172, 0.507, 0.6763], ["O", 0.3982, 0.648, 0.5587], ["O", 0.1082, 0.8984, 0.6548], ["O", 0.2187, 0.5256, 0.7702], ["O", 0.4798, 0.496, 0.8995], ["Zr", 0.3367, 0.3888, 0.9069], ["O", 0.7082, 0.2649, 0.8994]]}, "structure_after_r2scan": {"lattice_angstrom": [[11.782, 0.0, 0.0], [0.0, 11.782, 0.0], [0.0, 0.0, 31.099]], "sites_fractional": [["Ga", 0.9904, 0.9963, 0.4756], ["In", 0.2913, 0.283, 0.4834], ["Ga", 0.9883, 0.4976, 0.4666], ["In", 0.2683, 0.7604, 0.4729], ["Ga", 0.4643, 0.986, 0.4705], ["In", 0.8332, 0.2476, 0.4843], ["Ga", 0.5329, 0.4859, 0.4692], ["In", 0.7386, 0.7327, 0.4884], ["As", 0.1208, 0.3653, 0.4303], ["As", 0.3799, 0.1361, 0.4268], ["As", 0.1141, 0.8707, 0.4275], ["As", 0.3955, 0.6194, 0.429], ["As", 0.6368, 0.3481, 0.4274], ["As", 0.891, 0.1204, 0.4206], ["As", 0.6112, 0.865, 0.4327], ["As", 0.8735, 0.635, 0.4259], ["Ga", 0.0067, 0.2509, 0.3777], ["In", 0.2477, 0.0021, 0.38], ["Ga", 0.997, 0.7483, 0.3785], ["In", 0.251, 0.4995, 0.3816], ["Ga", 0.506, 0.254, 0.3788], ["In", 0.7401, 0.9917, 0.3809], ["Ga", 0.4997, 0.7489, 0.3801], ["In", 0.7444, 0.4955, 0.3801], ["As", 0.1151, 0.125, 0.3315], ["As", 0.385, 0.375, 0.3315], ["As", 0.1151, 0.625, 0.3315], ["As", 0.385, 0.875, 0.3315], ["As", 0.6151, 0.125, 0.3315], ["As", 0.885, 0.375, 0.3315], ["As", 0.6151, 0.625, 0.3315], ["As", 0.885, 0.875, 0.3315], ["Ga", 0.0, 0.0, 0.2841], ["In", 0.25, 0.25, 0.2841], ["Ga", 0.0, 0.5, 0.2841], ["In", 0.25, 0.75, 0.2841], ["Ga", 0.5, 0.0, 0.2841], ["In", 0.75, 0.25, 0.2841], ["Ga", 0.5, 0.5, 0.2841], ["In", 0.75, 0.75, 0.2841], ["As", 0.1151, 0.375, 0.2368], ["As", 0.385, 0.125, 0.2368], ["As", 0.1151, 0.875, 0.2368], ["As", 0.385, 0.625, 0.2368], ["As", 0.6151, 0.375, 0.2368], ["As", 0.885, 0.125, 0.2368], ["As", 0.6151, 0.875, 0.2368], ["As", 0.885, 0.625, 0.2368], ["Ga", 0.0, 0.25, 0.1894], ["In", 0.25, 0.0, 0.1894], ["Ga", 0.0, 0.75, 0.1894], ["In", 0.25, 0.5, 0.1894], ["Ga", 0.5, 0.25, 0.1894], ["In", 0.75, 0.0, 0.1894], ["Ga", 0.5, 0.75, 0.1894], ["In", 0.75, 0.5, 0.1894], ["As", 0.1151, 0.125, 0.1421], ["As", 0.385, 0.375, 0.1421], ["As", 0.1151, 0.625, 0.1421], ["As", 0.385, 0.875, 0.1421], ["As", 0.6151, 0.125, 0.1421], ["As", 0.885, 0.375, 0.1421], ["As", 0.6151, 0.625, 0.1421], ["As", 0.885, 0.875, 0.1421], ["Ga", 0.9979, 0.0024, 0.0987], ["In", 0.2521, 0.253, 0.0923], ["Ga", 0.0015, 0.4978, 0.0957], ["In", 0.2526, 0.7501, 0.0944], ["Ga", 0.499, 0.0033, 0.0916], ["In", 0.7407, 0.2525, 0.0934], ["Ga", 0.5012, 0.5018, 0.092], ["In", 0.747, 0.7482, 0.0936], ["As", 0.1173, 0.3853, 0.0457], ["As", 0.3847, 0.1314, 0.0399], ["As", 0.1107, 0.8814, 0.0524], ["As", 0.3916, 0.6363, 0.044], ["As", 0.6069, 0.3733, 0.0403], ["As", 0.8859, 0.1233, 0.0522], ["As", 0.6205, 0.8786, 0.0432], ["As", 0.879, 0.6104, 0.0481], ["Ga", 0.9964, 0.2505, 0.005], ["In", 0.2072, 0.0339, 0.0049], ["Ga", 0.9954, 0.7493, 0.0106], ["In", 0.2506, 0.5178, 0.9981], ["Ga", 0.4627, 0.2835, 0.9882], ["In", 0.7953, 0.9696, 0.0035], ["Ga", 0.4931, 0.7721, 0.9944], ["In", 0.7887, 0.4491, 0.9988], ["Zr", 0.1046, 0.7182, 0.6658], ["O", 0.2116, 0.0366, 0.8572], ["O", 0.4248, 0.411, 0.7855], ["O", 0.0046, 0.0661, 0.8047], ["O", 0.0796, 0.1423, 0.9749], ["O", 0.2805, 0.5641, 0.9303], ["Zr", 0.0526, 0.9165, 0.8371], ["O", 0.9167, 0.4522, 0.7517], ["O", 0.0631, 0.7067, 0.5965], ["Mg", 0.9809, 0.972, 0.7496], ["O", 0.7167, 0.0805, 0.5764], ["O", 0.4961, 0.2786, 0.928], ["O", 0.2765, 0.7876, 0.6199], ["O", 0.6616, 0.4559, 0.8437], ["O", 0.9843, 0.019, 0.8914], ["O", 0.7166, 0.7735, 0.6315], ["Zr", 0.9291, 0.6595, 0.8529], ["Zr", 0.7451, 0.1271, 0.6885], ["O", 0.223, 0.0102, 0.9396], ["O", 0.0811, 0.3032, 0.8206], ["Zr", 0.9223, 0.3811, 0.639], ["Zr", 0.483, 0.8145, 0.8118], ["O", 0.6529, 0.9297, 0.7896], ["Zr", 0.3555, 0.9277, 0.9111], ["O", 0.8901, 0.83, 0.979], ["O", 0.3092, 0.1996, 0.7729], ["O", 0.744, 0.0778, 0.8533], ["O", 0.7257, 0.6867, 0.7133], ["Zr", 0.2108, 0.4179, 0.6363], ["Zr", 0.2547, 0.363, 0.7995], ["Zr", 0.3646, 0.1101, 0.8272], ["O", 0.902, 0.8594, 0.6019], ["O", 0.8762, 0.8465, 0.7308], ["Mg", 0.0265, 0.7172, 0.5185], ["Zr", 0.8786, 0.6069, 0.722], ["O", 0.9044, 0.4063, 0.5072], ["Zr", 0.1412, 0.6821, 0.9186], ["Mg", 0.7042, 0.6698, 0.9318], ["O", 0.1197, 0.8821, 0.7776], ["O", 0.8626, 0.6735, 0.5332], ["O", 0.4538, 0.6321, 0.8345], ["O", 0.672, 0.9594, 0.6764], ["O", 0.8364, 0.6359, 0.7914], ["O", 0.1928, 0.1179, 0.6461], ["O", 0.4466, 0.6102, 0.7286], ["O", 0.8742, 0.0299, 0.6601], ["Mg", 0.3784, 0.8086, 0.5587], ["O", 0.5469, 0.1728, 0.8186], ["O", 0.4798, 0.8243, 0.875], ["O", 0.1936, 0.77, 0.535], ["Zr", 0.5546, 0.8662, 0.6402], ["O", 0.3011, 0.305, 0.6759], ["O", 0.6517, 0.5606, 0.5016], ["O", 0.2532, 0.9819, 0.5804], ["Zr", 0.0562, 0.3919, 0.8753], ["O", 0.2832, 0.0195, 0.7126], ["O", 0.8506, 0.2691, 0.6836], ["O", 0.5855, 0.4217, 0.5716], ["Zr", 0.3897, 0.0991, 0.5699], ["O", 0.4347, 0.0187, 0.6282], ["Zr", 0.2209, 0.1798, 0.7108], ["Zr", 0.8357, 0.1412, 0.9], ["O", 0.929, 0.5106, 0.5911], ["O", 0.8149, 0.7276, 0.8937], ["O", 0.0625, 0.4466, 0.6714], ["Zr", 0.6553, 0.5935, 0.659], ["Mg", 0.0527, 0.4495, 0.5534], ["O", 0.7151, 0.5078, 0.9408], ["O", 0.4113, 0.4105, 0.5018], ["Mg", 0.2232, 0.6442, 0.5788], ["O", 0.8877, 0.3236, 0.9746], ["Zr", 0.647, 0.2442, 0.5851], ["Zr", 0.7519, 0.4652, 0.5491], ["O", 0.8301, 0.0786, 0.7478], ["O", 0.0363, 0.5614, 0.8999], ["O", 0.067, 0.3179, 0.6029], ["Zr", 0.2901, 0.952, 0.6525], ["Zr", 0.5248, 0.5507, 0.7806], ["Mg", 0.4717, 0.3301, 0.6515], ["O", 0.0268, 0.0433, 0.59], ["O", 0.5151, 0.6876, 0.6432], ["O", 0.5279, 0.8665, 0.5778], ["O", 0.9107, 0.478, 0.8476], ["O", 0.502, 0.065, 0.5227], ["Zr", 0.3708, 0.6805, 0.6784], ["Zr", 0.4217, 0.4795, 0.5643], ["Zr", 0.4226, 0.6564, 0.8971], ["Zr", 0.8693, 0.68, 0.5976], ["O", 0.637, 0.2263, 0.6521], ["O", 0.3435, 0.2718, 0.8532], ["Mg", 0.1361, 0.1685, 0.5856], ["Zr", 0.1081, 0.8838, 0.5811], ["O", 0.9743, 0.242, 0.8943], ["Zr", 0.7628, 0.7986, 0.7783], ["Mg", 0.6228, 0.9646, 0.5441], ["O", 0.0018, 0.893, 0.5238], ["Mg", 0.0365, 0.0538, 0.6567], ["O", 0.9277, 0.1048, 0.515], ["O", 0.7071, 0.2966, 0.5249], ["O", 0.7611, 0.8956, 0.5234], ["O", 0.6116, 0.7121, 0.7889], ["O", 0.404, 0.9662, 0.7957], ["Zr", 0.6258, 0.4066, 0.9024], ["Zr", 0.8002, 0.4307, 0.8017], ["Zr", 0.1794, 0.6865, 0.7739], ["O", 0.3281, 0.7635, 0.7878], ["Zr", 0.1167, 0.1281, 0.9083], ["O", 0.8967, 0.8433, 0.8212], ["Zr", 0.9867, 0.2104, 0.7731], ["O", 0.4415, 0.0575, 0.8853], ["O", 0.2624, 0.1988, 0.5432], ["O", 0.0785, 0.5658, 0.5067], ["O", 0.4698, 0.235, 0.593], ["Mg", 0.0804, 0.4604, 0.7334], ["O", 0.4077, 0.8808, 0.9678], ["O", 0.5438, 0.692, 0.9455], ["O", 0.5826, 0.4497, 0.673], ["O", 0.2807, 0.7697, 0.8966], ["O", 0.7883, 0.3412, 0.5991], ["O", 0.3797, 0.8789, 0.4987], ["O", 0.174, 0.2949, 0.9143], ["O", 0.1286, 0.3036, 0.7445], ["O", 0.1142, 0.6787, 0.9811], ["Zr", 0.8661, 0.9956, 0.5615], ["Mg", 0.282, 0.9045, 0.7557], ["Zr", 0.8246, 0.8668, 0.6672], ["O", 0.2199, 0.4494, 0.8574], ["O", 0.3843, 0.4543, 0.6255], ["O", 0.2164, 0.473, 0.5735], ["O", 0.6457, 0.2038, 0.7386], ["O", 0.8307, 0.2635, 0.7998], ["O", 0.422, 0.8497, 0.6828], ["Mg", 0.8921, 0.8759, 0.9172], ["O", 0.9251, 0.7048, 0.6642], ["O", 0.7236, 0.5801, 0.5986], ["O", 0.7918, 0.0156, 0.9398], ["Mg", 0.7053, 0.3649, 0.7014], ["O", 0.0522, 0.6415, 0.7265], ["O", 0.231, 0.7635, 0.7104], ["Mg", 0.5744, 0.1552, 0.8839], ["O", 0.3385, 0.3714, 0.9745], ["O", 0.0842, 0.6922, 0.8256], ["Zr", 0.7008, 0.0978, 0.792], ["O", 0.6553, 0.439, 0.7598], ["O", 0.0542, 0.108, 0.7197], ["O", 0.0327, 0.8003, 0.8926], ["O", 0.2253, 0.5923, 0.6536], ["Mg", 0.5396, 0.2941, 0.7749], ["O", 0.8125, 0.4989, 0.6761], ["O", 0.387, 0.6388, 0.5565], ["O", 0.1017, 0.8933, 0.6522], ["O", 0.2061, 0.5156, 0.7706], ["O", 0.4717, 0.4867, 0.8993], ["Zr", 0.3303, 0.3776, 0.906], ["O", 0.705, 0.2541, 0.903]]}, "definitions": "The barrier for holes is the channel's valence edge less the insulator's, and that for electrons is the insulator's conduction edge less the channel's. By our own rule, the glass's valence edge passes over one filled level for every 20 anions, which in oxides usually puts it 0.2 to 0.7 eV under the highest, and with nitrogen can put it further. Its conduction edge passes over up to as many empty levels that are spread over fewer than ten atoms.", "run_times": ["r²SCAN and HSE06 on the channel's crystal in our DFT code (8 atoms): 279 s on 16 vCPUs (AMD EPYC).", "melt, quench and vibrations of the glass with PET-MAD, 6 runs (108 atoms): 1,157 to 1,258 s each on 4 vCPUs (Intel Xeon).", "r²SCAN relaxation of the glass in our DFT code, 6 runs (108 atoms): 94 to 515 s each on 16 vCPUs (AMD EPYC, Intel Xeon).", "levels of the glass in our DFT code, once with HSE06 and twice with dielectric-dependent PBE0, 6 runs (108 atoms): 250 to 481 s each on 16 vCPUs (AMD EPYC).", "melt and quench of the insulator on the channel with PET-MAD, 10 runs (243 atoms): 586 to 1,120 s each on 16 vCPUs (Intel Xeon).", "r²SCAN relaxation of the stack in our DFT code, 10 runs (243 atoms): 229 to 443 s each on 16 vCPUs (AMD EPYC, Intel Xeon)."]}